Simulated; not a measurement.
{"formula": "La3Ni2Ir7", "space_group": "R-3m", "property": "relaxed structure and formation energy", "method": {"name": "r²SCAN", "program": "dft", "known_error": "On alloys and other crystals with few anions or none in our tests, it missed measured formation enthalpies by 0.05 eV per atom and volumes by 1.5% on average. Its competing phases and elements may have used any of our builds. Put on one zero, their energies agreed within 0.13 meV per atom in nine of ten, but about one magnetic run in fifty ended in another state."}, "notes": ["A learned potential took the relaxation's first steps, and DFT finished it. No distortion of lower symmetry was looked for, except any that an order of spins or orbitals brings, so the crystal may be unstable against one.", "The values with spin–orbit coupling rest on a further run, with no atom moved. All the others leave it out.", "The hull is built from a list of measured and predicted phases of these elements, in the same method. Most of those were relaxed by a learned potential and then loosely by DFT, which in a few left the potential's cell as it was.", "In our tests the cohesive energies of 22 transition metals missed by 0.4 eV per atom on average, and a compound carries its elements' errors in proportion.", "The states at the Fermi level are averaged over about 0.1 eV.", "A label such as La1 counts that element's sites, in the structure's order.", "The formation energy is relative to double hcp La, ferromagnetic fcc Ni and fcc Ir.", "Our list of phases has no other structure of this formula, so none was compared."], "structure": {"cell": {"a": 5.349, "c": 25.681}, "sites": [["La", "3a", 0, 0, 0], ["La", "6c", 0, 0, 0.14], ["Ni", "6c", 0, 0, 0.333], ["Ir", "3b", 0, 0, 0.5], ["Ir", "18h", 0.1664, 0.8336, 0.2554]], "relaxed_in": "r²SCAN", "before_relaxation": {"source": "a calculated one from the Alexandria database", "space_group": "R-3m", "cell": {"a": 5.382, "c": 25.857}, "sites": [["La", "3a", 0, 0, 0], ["La", "6c", 0, 0, 0.1401], ["Ni", "6c", 0, 0, 0.333], ["Ir", "3b", 0, 0, 0.5], ["Ir", "18h", 0.1663, 0.8337, 0.2548]]}}, "values": {"formation_energy_eV_per_atom": -0.613, "energy_above_hull_meV_per_atom": 4, "cohesive_energy_eV_per_atom": 6.53, "band_gap_eV": 0.0, "states_at_fermi_level_per_eV_per_atom": 0.91, "unenhanced_sommerfeld_coefficient_mJ_per_K2_per_mol_of_atoms": 2.14, "density_g_per_cm3": 14.71, "volume_Å3_per_atom": 17.68, "magnetic_order": "none", "formation_energy_with_spin_orbit_eV_per_atom": -0.618, "band_gap_with_spin_orbit_eV": 0.0, "states_at_fermi_level_with_spin_orbit_per_eV_per_atom": 0.89, "dimensions_of_bonding": 3, "is_polar": false, "nearest_neighbours_Å": {"Ni–Ir": 2.52, "Ir–Ir": 2.67, "La–Ni": 3.09, "La–Ir": 3.11}, "neighbours": {"La1": "6 Ni at 3.09 Å, 12 Ir at 3.34 Å and 2 La at 3.60 Å", "La2": "12 Ir (6 at 3.11, 3 at 3.16 and 3 at 3.34 Å) and 4 La (3 at 3.38 and 1 at 3.60 Å)", "Ni": "6 Ir (3 at 2.52 and 3 at 2.54 Å), 3 La at 3.09 Å and 3 Ni at 3.09 Å", "Ir1": "6 Ir at 2.75 Å and 6 La at 3.16 Å [icosahedron]", "Ir2": "2 Ni at 2.52 and 2.54 Å, 5 Ir (2 at 2.67, 2 at 2.68 and 1 at 2.75 Å) and 5 La (2 at 3.11 and 3 at 3.34 Å) [icosahedron]"}, "lowest_mixture_of_other_formulas": [{"formula": "LaIr2", "space_group": "Fd-3m", "share_of_atoms": 0.5, "formation_energy_eV_per_atom": -0.781, "structure_is_from": "the Materials Project"}, {"formula": "LaNi2Ir3", "space_group": "P6/mmm", "share_of_atoms": 0.5, "formation_energy_eV_per_atom": -0.452, "structure_is_by_analogy": true}], "energy_above_that_mixture_meV_per_atom": 4}, "notes_on_the_results": {"notes": ["The relaxed crystal is itself among the listed phases, one from Alexandria.", "No lower state came from starting with parallel or opposed spins."]}, "run_times": {"relaxation_and_ground_state": ["The learned potential PET-OMat, first guess at the structure, which DFT may not use (12 atoms): 9 s on 4 vCPUs (AMD EPYC).", "r²SCAN single point, 16 runs (12 atoms): from 10 s (200 k-points, light settings) to 30 s (196 k-points, spin-polarised, light settings) on 4 vCPUs (AMD EPYC), summing to 5.8 min.", "r²SCAN single point, 4 runs (spin-polarised, light settings): from 21 s (12 atoms, 196 k-points) to 36 s (24 atoms, 100 k-points) on 16 vCPUs (AMD EPYC), summing to 1.9 min.", "r²SCAN relaxation (12 atoms, 196 k-points, 4 steps): 10 s on 16 vCPUs (AMD EPYC).", "r²SCAN single point with band energies (12 atoms, 242 k-points, bands at 150 k-points): 13 s on 16 vCPUs (AMD EPYC).", "r²SCAN single point with density of states (12 atoms, 108 k-points, 864-point k-mesh for the density of states): 10 s on 16 vCPUs (AMD EPYC).", "r²SCAN+SOC single point with density of states (12 atoms, 108 k-points, 864-point k-mesh for the density of states): 36 s on 16 vCPUs (AMD EPYC).", "Together these used 72 vCPU-minutes."]}}